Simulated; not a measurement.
{"material": "YB₁₂ on BAs(001)", "family": "metallic compounds on III–V and II–VI semiconductors", "design": {"semiconductor": "BAs", "face": "(001)", "contact": "YB12"}, "name": "YB₁₂ on BAs(001)", "semiconductor": "BAs", "semiconductor_face": "(001)", "contact": "YB12", "contact_structure": "relaxed from COD 2310102", "contact_space_group": "Fm-3m", "spin": "none, so any magnetic order is left out", "terminating_element": null, "segregated_element": null, "method": "Periodic cells of alternating semiconductor and contact, each with two interfaces and its own orientation of the contact, which takes the strain. The learned potential PET-MAD chose each cell's endings and arrangement. Our DFT code then relaxed all but the semiconductor's middle in r²SCAN (PAW, 480 eV). A barrier joins r²SCAN's Fermi level to the bulk's HSE06 band edges through the electrostatic potential in that middle, with spin–orbit coupling in the valence edge. It and the interface energy are means of the cell's two interfaces. The interface energy is against the bulk semiconductor and the strained contact, whose strain energy is the learned potential's, at the chemical potentials given, which are in the middle of any range that is left free, and against the pure element for any added atoms. That with no reservoir has each cell at the potentials that favour it least, of those that the two crystals allow. A relaxation has settled once its forces are under 0.12 eV/Å and the next step promises under 0.03 eV, or once they are under 0.35 eV/Å and two steps have gained under 0.03 eV.", "check_against_measurements": {"summary": "This method failed its comparison with measurements on such contacts. Against 47 published barriers of cleanly laid contacts on III–V crystals, nearly all pure metals and two on an antimony-covered face, it was 0.30 eV off (root mean square), and 0.19 eV too low on average. The difference between two contacts on one crystal was 0.22 eV off, which is worse than the 0.17 eV of predicting none, though the difference between two semiconductors under one metal did beat that. These compounds, the ordered alloys and interface energies are unchecked. So these values are this method's, and aren't known to be a real contact's.", "properties": {}}, "notes": ["with one cell, the barrier is that of the arrangement found, and another search could give a different one", "arsenic's chemical potential is against its layers as r²SCAN relaxed them, which lie much further apart than in grey arsenic", "every interface is clean and at 0 K; the search lets the outer 3 to 4 Å of each crystal mix, which for a reactive metal can take up most or all of the contact, as that may be only 11 Å thick", "the search is short and can miss the lowest arrangement, and the barriers have no image lowering or band bending", "the k-mesh is shifted to leave out the zone's centre, so states at a band's very edge aren't sampled; a negative barrier means that the Fermi level lies in the band, and its size is rough", "VASP supplied the band edges' small steps from the k-mesh to the true extrema, and the spin–orbit shift"], "caution": "Some of these results are doubtful; see the notes after them.", "electron_barrier_eV": 1.4, "hole_barrier_eV": 0.36, "hse06_band_gap_eV": 1.76, "interface_energy_J_per_m2": 1.59, "interface_energy_with_no_reservoir_J_per_m2": 1.71, "values_are": "means over the cells", "cells_without_a_result": 0, "barrier_standard_error_eV": 0.14, "barrier_standard_error_is": "from the 0.14 eV by which such a contact's cells usually scatter", "chemical_potentials_against_the_elements_eV": {"B": -0.1, "As": -0.1, "Y": -2.25}, "cells": [{"contact_face": "(100)", "contact_strains_percent": [1.1, 1.1], "area_angstrom2": 57.3, "formula": "As50B138Y8", "electron_barrier_eV": 1.4, "hole_barrier_eV": 0.36, "interface_energy_J_per_m2": 1.59, "rough_electron_barriers_at_the_semiconductors_upper_and_lower_faces_from_the_field_in_its_middle_eV": [1.26, 1.54], "k_mesh": [4, 4, 1], "largest_force_eV_per_angstrom": 0.078, "relaxation_settled": true, "thickest_mixed_layer_angstrom": 0.0, "contact_atoms": 99, "contact_atoms_over_3.6_angstrom_from_the_semiconductors": 61, "structure_from_the_learned_potential": {"lattice_angstrom": [[3.384, 6.769, 0.0], [-6.769, 3.384, 0.0], [-3.2, -0.976, 38.67]], "species": ["B", "B", "B", "B", "B", "B", "B", "B", "Y", "B", "B", "B", "B", "Y", "B", "B", "B", "B", "B", "B", "B", "B", "B", "As", "As", "As", "As", "As", "B", "B", "B", "B", "B", "As", "As", "As", "As", "As", "B", "B", "B", "B", "B", "As", "As", "As", "As", "As", "B", "B", "B", "B", "B", "As", "As", "As", "As", "As", "B", "B", "B", "B", "B", "As", "As", "As", "As", "As", "B", "B", "B", "B", "B", "As", "As", "As", "As", "As", "B", "B", "B", "B", "B", "As", "As", "As", "As", "As", "B", "B", "B", "B", "B", "As", "As", "As", "As", "As", "B", "B", "B", "B", "B", "As", "As", "As", "As", "As", "B", "B", "B", "B", "B", "As", "As", "As", "As", "As", "B", "B", "B", "B", "B", "B", "B", "B", "B", "B", "B", "B", "B", "Y", "B", "B", "B", "Y", "B", "B", "B", "B", "B", "B", "B", "B", "B", "B", "B", "B", "B", "B", "B", "B", "B", "B", "B", "B", "B", "B", "Y", "Y", "B", "B", "B", "B", "B", "B", "B", "B", "B", "B", "B", "B", "B", "B", "B", "B", "B", "B", "B", "B", "B", "B", "B", "B", "Y", "Y", "B", "B", "B", "B", "B", "B", "B", "B", "B", "B"], "cartesian_positions_angstrom": [[-4.898, 5.382, -15.772], [0.384, 6.976, -15.677], [1.29, 3.66, -15.696], [-3.751, 7.596, -15.664], [-3.187, 5.94, -15.618], [-1.325, 0.795, -15.573], [-1.975, 2.593, -15.453], [-3.689, 1.965, -15.337], [-0.853, 4.766, -14.37], [1.419, 6.397, -14.356], [1.994, 4.66, -14.376], [0.919, 2.398, -14.383], [-3.999, 5.084, -14.311], [-6.008, 3.047, -14.245], [-0.818, 1.901, -14.216], [-3.298, 3.35, -14.193], [-0.12, 7.174, -14.075], [-3.187, 6.967, -14.082], [-3.735, 1.893, -13.393], [-4.755, 6.564, -13.297], [-1.622, 7.288, -13.227], [-2.068, 2.663, -13.152], [1.366, 7.695, -13.064], [1.704, 6.571, -11.373], [-1.7, 3.73, -11.358], [-1.653, 6.413, -11.358], [-5.132, 3.85, -11.349], [-5.032, 6.355, -11.319], [0.01, 3.38, -10.204], [0.035, 6.695, -10.191], [-3.427, 3.481, -10.186], [-0.03, 0.075, -10.174], [-3.353, 6.686, -10.169], [-0.023, 8.466, -9.062], [-3.353, 8.469, -9.044], [0.041, 5.055, -8.95], [-0.057, 1.71, -8.945], [-3.371, 5.077, -8.88], [-1.688, 8.469, -7.817], [1.73, 5.068, -7.79], [-1.737, 1.706, -7.782], [-5.101, 5.093, -7.755], [-1.662, 5.063, -7.741], [1.691, 6.771, -6.594], [-5.085, 3.382, -6.588], [-1.677, 6.782, -6.588], [1.7, 3.395, -6.569], [-1.7, 3.377, -6.561], [0.004, 6.772, -5.386], [-3.394, 3.386, -5.379], [-3.374, 6.772, -5.384], [-6.774, 3.386, -5.39], [0.002, 3.385, -5.376], [-3.383, 1.693, -4.187], [-3.384, 5.08, -4.188], [-3.385, 8.465, -4.189], [0.004, 1.692, -4.188], [-0.002, 5.081, -4.187], [1.692, 5.077, -2.992], [-1.692, 1.692, -2.992], [-1.692, 5.077, -2.992], [-1.692, 8.461, -2.992], [-5.077, 5.077, -2.992], [1.692, 6.769, -1.795], [-1.692, 3.384, -1.795], [-1.692, 6.769, -1.795], [-5.077, 3.384, -1.795], [1.692, 3.384, -1.795], [-3.384, 6.769, -0.598], [-6.769, 3.384, -0.598], [0.0, 3.384, -0.598], [0.0, 6.769, -0.598], [-3.384, 3.384, -0.598], [-3.384, 8.461, 0.598], [0.0, 1.692, 0.598], [0.0, 5.077, 0.598], [-3.384, 1.692, 0.598], [-3.384, 5.077, 0.598], [-1.692, 5.077, 1.795], [-1.692, 8.461, 1.795], [-5.077, 5.077, 1.795], [1.692, 5.077, 1.795], [-1.692, 1.692, 1.795], [-1.692, 6.769, 2.992], [-5.077, 3.384, 2.992], [-5.077, 6.769, 2.992], [1.692, 6.769, 2.992], [-1.692, 3.384, 2.992], [0.001, 3.384, 4.192], [0.002, 6.769, 4.187], [-3.384, 3.385, 4.186], [-3.389, 6.767, 4.198], [-3.387, 10.147, 4.174], [0.012, 5.083, 5.39], [-3.381, 1.694, 5.379], [-3.393, 5.066, 5.396], [-3.4, 8.475, 5.386], [0.006, 1.674, 5.366], [-1.705, 8.504, 6.553], [-1.672, 1.648, 6.554], [-1.681, 5.071, 6.572], [-5.102, 5.07, 6.595], [1.69, 5.077, 6.629], [-1.735, 6.824, 7.704], [-1.621, 3.319, 7.716], [-5.084, 3.397, 7.811], [-5.082, 6.745, 7.815], [1.683, 6.78, 7.843], [-3.285, 3.376, 8.862], [-0.117, 6.825, 8.935], [-3.388, 6.781, 8.984], [0.028, 3.351, 9.05], [-3.388, 10.108, 9.103], [-2.888, 5.058, 9.987], [-0.409, 5.134, 10.073], [-3.443, 1.794, 10.126], [-3.47, 8.368, 10.238], [0.045, 1.635, 10.347], [-1.826, 1.597, 11.344], [-4.35, 2.85, 11.754], [-3.505, 4.528, 11.823], [2.082, 5.146, 11.841], [-5.235, 4.373, 11.871], [0.382, 5.413, 11.938], [1.557, 6.815, 12.264], [-2.675, 2.971, 12.368], [-4.601, 5.534, 13.055], [1.633, 3.894, 13.115], [-5.661, 3.114, 13.122], [0.079, 6.88, 13.189], [2.832, 6.019, 13.187], [-2.501, 7.205, 13.188], [-2.287, 4.46, 13.183], [-3.808, 1.939, 13.204], [-0.674, 5.115, 13.269], [-0.473, 2.165, 13.314], [1.598, 6.712, 14.266], [-2.862, 3.151, 14.276], [-5.158, 4.366, 14.418], [0.466, 4.316, 14.463], [-3.482, 4.966, 14.397], [2.125, 4.969, 14.481], [-4.651, 2.66, 14.507], [-0.078, 5.987, 14.63], [-1.794, 2.667, 15.58], [-3.546, 7.763, 15.684], [-1.24, 0.994, 15.574], [-2.93, 6.075, 15.595], [-0.08, 3.246, 15.709], [-1.819, 8.312, 15.692], [0.484, 1.518, 15.649], [-1.185, 6.579, 15.813], [-2.355, 1.56, 16.9], [-4.042, 6.538, 16.909], [-1.349, 3.775, 16.905], [-2.969, 8.908, 16.912], [-0.15, 0.384, 16.893], [-1.939, 5.421, 16.92], [-4.068, 3.787, 16.896], [1.034, 5.478, 16.913], [1.08, 2.623, 16.92], [-0.626, 7.815, 16.921], [0.448, 1.528, 18.173], [-1.185, 6.58, 18.056], [-1.237, 0.968, 18.214], [-2.935, 6.072, 18.23], [-0.104, 3.249, 18.127], [-1.813, 8.319, 18.146], [-1.798, 2.653, 18.22], [-3.544, 7.758, 18.132], [-0.071, 6.022, 19.278], [-5.24, 4.373, 19.404], [0.432, 4.317, 19.389], [-4.636, 2.69, 19.309], [1.614, 6.669, 19.485], [-3.513, 4.934, 19.388], [2.104, 4.933, 19.317], [-2.904, 3.206, 19.442], [-0.703, 4.998, 20.606], [-5.734, 3.126, 20.652], [0.301, 7.154, 20.59], [-4.646, 5.537, 20.628], [1.65, 3.815, 20.634], [-3.654, 2.054, 20.626], [-2.376, 7.172, 20.656], [-0.675, 2.123, 20.625], [2.773, 5.894, 20.646], [-2.338, 4.422, 20.607], [2.072, 4.914, 22.014], [-2.939, 3.232, 21.777], [0.414, 4.317, 21.836], [-4.636, 2.695, 21.971], [1.613, 6.673, 21.706], [-3.503, 4.947, 21.843], [-0.04, 6.041, 21.92], [-5.228, 4.394, 21.901]]}, "structure_relaxed_in_r2scan": {"lattice_angstrom": [[3.384, 6.769, 0.0], [-6.769, 3.384, 0.0], [-3.248, -0.98, 38.653]], "species": ["B", "B", "B", "B", "B", "B", "B", "B", "Y", "B", "B", "B", "B", "Y", "B", "B", "B", "B", "B", "B", "B", "B", "B", "As", "As", "As", "As", "As", "B", "B", "B", "B", "B", "As", "As", "As", "As", "As", "B", "B", "B", "B", "B", "As", "As", "As", "As", "As", "B", "B", "B", "B", "B", "As", "As", "As", "As", "As", "B", "B", "B", "B", "B", "As", "As", "As", "As", "As", "B", "B", "B", "B", "B", "As", "As", "As", "As", "As", "B", "B", "B", "B", "B", "As", "As", "As", "As", "As", "B", "B", "B", "B", "B", "As", "As", "As", "As", "As", "B", "B", "B", "B", "B", "As", "As", "As", "As", "As", "B", "B", "B", "B", "B", "As", "As", "As", "As", "As", "B", "B", "B", "B", "B", "B", "B", "B", "B", "B", "B", "B", "B", "Y", "B", "B", "B", "Y", "B", "B", "B", "B", "B", "B", "B", "B", "B", "B", "B", "B", "B", "B", "B", "B", "B", "B", "B", "B", "B", "B", "Y", "Y", "B", "B", "B", "B", "B", "B", "B", "B", "B", "B", "B", "B", "B", "B", "B", "B", "B", "B", "B", "B", "B", "B", "B", "B", "Y", "Y", "B", "B", "B", "B", "B", "B", "B", "B", "B", "B"], "cartesian_positions_angstrom": [[-4.884, 5.373, -15.743], [0.379, 7.012, -15.671], [1.296, 3.677, -15.656], [-3.725, 7.62, -15.62], [-3.156, 5.947, -15.587], [-1.33, 0.807, -15.587], [-1.97, 2.573, -15.455], [-3.674, 1.99, -15.337], [-0.851, 4.76, -14.361], [1.41, 6.414, -14.356], [2.018, 4.677, -14.348], [0.937, 2.375, -14.357], [-3.974, 5.078, -14.295], [-5.979, 3.029, -14.23], [-0.81, 1.866, -14.224], [-3.29, 3.343, -14.194], [-0.108, 7.166, -14.047], [-3.169, 6.985, -14.046], [-3.728, 1.886, -13.361], [-4.729, 6.544, -13.278], [-1.622, 7.306, -13.214], [-2.076, 2.639, -13.125], [1.346, 7.69, -13.046], [1.686, 6.49, -11.359], [-1.691, 3.709, -11.338], [-1.663, 6.468, -11.323], [-5.136, 3.806, -11.358], [-5.034, 6.349, -11.288], [0.009, 3.372, -10.19], [0.025, 6.711, -10.174], [-3.431, 3.468, -10.19], [-0.034, 0.065, -10.17], [-3.358, 6.689, -10.147], [-0.02, 8.47, -9.04], [-3.359, 8.464, -9.021], [0.036, 5.05, -8.944], [-0.059, 1.704, -8.942], [-3.372, 5.068, -8.881], [-1.689, 8.464, -7.804], [1.725, 5.059, -7.78], [-1.735, 1.705, -7.775], [-5.103, 5.088, -7.751], [-1.666, 5.054, -7.736], [1.692, 6.766, -6.592], [-5.09, 3.378, -6.585], [-1.675, 6.774, -6.583], [1.698, 3.386, -6.562], [-1.704, 3.374, -6.553], [0.008, 6.766, -5.384], [-3.399, 3.384, -5.376], [-3.374, 6.769, -5.383], [-6.775, 3.385, -5.385], [-0.002, 3.379, -5.373], [-3.384, 1.689, -4.186], [-3.384, 5.077, -4.186], [-3.385, 8.461, -4.189], [0.002, 1.689, -4.184], [-0.002, 5.076, -4.186], [1.692, 5.077, -2.992], [-1.692, 1.692, -2.992], [-1.692, 5.077, -2.992], [-1.692, 8.461, -2.992], [-5.077, 5.077, -2.992], [1.692, 6.769, -1.795], [-1.692, 3.384, -1.795], [-1.692, 6.769, -1.795], [-5.077, 3.384, -1.795], [1.692, 3.384, -1.795], [-3.384, 6.769, -0.598], [-6.769, 3.384, -0.598], [0.0, 3.384, -0.598], [0.0, 6.769, -0.598], [-3.384, 3.384, -0.598], [-3.384, 8.461, 0.598], [0.0, 1.692, 0.598], [0.0, 5.077, 0.598], [-3.384, 1.692, 0.598], [-3.384, 5.077, 0.598], [-1.692, 5.077, 1.795], [-1.692, 8.461, 1.795], [-5.077, 5.077, 1.795], [1.692, 5.077, 1.795], [-1.692, 1.692, 1.795], [-1.692, 6.769, 2.992], [-5.077, 3.384, 2.992], [-5.077, 6.769, 2.992], [1.692, 6.769, 2.992], [-1.692, 3.384, 2.992], [0.002, 3.384, 4.19], [0.003, 6.772, 4.184], [-3.383, 3.385, 4.186], [-3.387, 6.769, 4.198], [-3.388, 10.15, 4.175], [0.013, 5.085, 5.384], [-3.382, 1.695, 5.377], [-3.391, 5.066, 5.396], [-3.399, 8.477, 5.386], [0.007, 1.675, 5.367], [-1.702, 8.503, 6.552], [-1.674, 1.648, 6.555], [-1.673, 5.077, 6.566], [-5.1, 5.07, 6.592], [1.688, 5.08, 6.62], [-1.73, 6.822, 7.704], [-1.625, 3.326, 7.714], [-5.087, 3.396, 7.808], [-5.081, 6.752, 7.807], [1.685, 6.773, 7.84], [-3.291, 3.383, 8.863], [-0.113, 6.83, 8.934], [-3.389, 6.784, 8.971], [0.032, 3.354, 9.038], [-3.387, 10.098, 9.096], [-2.913, 5.064, 9.987], [-0.386, 5.134, 10.062], [-3.411, 1.793, 10.116], [-3.39, 8.362, 10.275], [0.046, 1.633, 10.328], [-1.809, 1.608, 11.34], [-4.349, 2.846, 11.754], [-3.511, 4.534, 11.848], [2.064, 5.16, 11.837], [-5.224, 4.363, 11.878], [0.375, 5.396, 11.944], [1.538, 6.824, 12.248], [-2.671, 2.96, 12.364], [-4.611, 5.542, 13.057], [1.618, 3.874, 13.11], [-5.654, 3.1, 13.118], [0.089, 6.916, 13.19], [2.835, 6.028, 13.175], [-2.518, 7.178, 13.23], [-2.289, 4.447, 13.205], [-3.814, 1.936, 13.209], [-0.683, 5.116, 13.258], [-0.491, 2.169, 13.308], [1.593, 6.704, 14.238], [-2.863, 3.124, 14.256], [-5.17, 4.357, 14.412], [0.458, 4.322, 14.454], [-3.496, 4.935, 14.404], [2.139, 4.942, 14.458], [-4.656, 2.67, 14.523], [-0.135, 6.004, 14.599], [-1.829, 2.654, 15.59], [-3.534, 7.749, 15.639], [-1.251, 0.983, 15.55], [-2.974, 6.037, 15.62], [-0.108, 3.227, 15.677], [-1.83, 8.333, 15.712], [0.462, 1.507, 15.643], [-1.244, 6.583, 15.762], [-2.377, 1.508, 16.878], [-4.086, 6.568, 16.904], [-1.345, 3.786, 16.889], [-3.024, 8.89, 16.908], [-0.19, 0.372, 16.881], [-1.927, 5.419, 16.922], [-4.099, 3.784, 16.932], [1.009, 5.462, 16.891], [1.044, 2.631, 16.898], [-0.65, 7.766, 16.921], [0.426, 1.526, 18.16], [-1.244, 6.585, 18.113], [-1.264, 0.97, 18.205], [-2.965, 6.047, 18.215], [-0.138, 3.249, 18.109], [-1.832, 8.319, 18.136], [-1.839, 2.655, 18.178], [-3.55, 7.742, 18.152], [-0.147, 6.036, 19.318], [-5.252, 4.361, 19.364], [0.415, 4.347, 19.33], [-4.668, 2.676, 19.296], [1.575, 6.65, 19.468], [-3.537, 4.927, 19.366], [2.102, 4.91, 19.33], [-2.955, 3.215, 19.37], [-0.717, 4.914, 20.595], [-5.753, 3.134, 20.653], [0.306, 7.19, 20.595], [-4.703, 5.509, 20.622], [1.559, 3.804, 20.637], [-3.66, 2.09, 20.622], [-2.412, 7.16, 20.617], [-0.716, 2.127, 20.652], [2.743, 5.912, 20.648], [-2.384, 4.352, 20.6], [2.072, 4.902, 22.006], [-3.022, 3.257, 21.867], [0.39, 4.357, 21.891], [-4.686, 2.67, 21.978], [1.568, 6.653, 21.741], [-3.528, 4.97, 21.832], [-0.113, 6.057, 21.874], [-5.231, 4.375, 21.944]]}}], "notes_on_the_results": {"notes": ["at hole barriers under 0.23 eV the Fermi level is inside r²SCAN's own valence band, whose holes may hold the barrier up", "the search could add or remove atoms at the chemical potentials given, as if from a reservoir, and the interface energy includes what that gained; had the two crystals been their only source, with pure elements left over, the same cells would give 1.71 J/m², or less if those elements reacted in turn"]}, "run_times": ["structure search with the learned potential PET-MAD (196 atoms): 1,601 s on 16 vCPUs (AMD EPYC).", "r²SCAN relaxation in our DFT code (196 atoms): 363 s on 16 vCPUs (Intel Xeon).", "r²SCAN single point in our DFT code (196 atoms): 616 s on 16 vCPUs (AMD EPYC)."]}